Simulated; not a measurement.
{"film": "amorphous In–Ga–Zn oxide (In:Ga:Zn = 1:3:2)", "defect": "an added O₂ molecule", "series": "O₂ molecules in amorphous In–Ga–Zn oxide (In:Ga:Zn = 1:3:2), from site to site", "method": "Plane-wave PAW DFT in our DFT code, at the one k-point (¼, ¼, ¼) and at the film's own fixed lattice. r²SCAN found the structures, with the middle of a smooth cutoff at 330 eV in the searches and then at 540 eV. HSE06, DD-PBE0 and HISS are single points at those structures, at 510 eV. DD-PBE0 has 1/ε∞ = 0.294 of exact exchange, by the film's calculated ε∞, and HISS is a double range-separated hybrid. An even number of electrons was relaxed without spin, and then tested for a lower magnetic state in r²SCAN, but not in the hybrids. \"HSE06, relaxed\" is no single point, but has each structure converged again in HSE06. At each charge DFT relaxed starting structures about the site. Where a first round of those gave a form of the wanted sort, with an even number of electrons, a learned potential proposed more. The lowest form of that sort was taken, which needn't be the lowest in the cell. Where hops were searched, it then settled, step by step, into any lower minimum that it reaches with its charge kept, either over less than 0.2 eV or, if that minimum is no hop away, by a way no higher than its lowest hop. The film wasn't annealed about it. The two added O stay bonded: as a molecule at 0, a superoxide at −1 and a peroxide at −2. Unlike other even forms, the molecule was relaxed with spin, as a triplet, and has to keep at least 1.4 of its spin of 2 on its own atoms. Two separate added O may lie lower, and so may the charge −4, as two oxide ions. The first starts lay within about 3.5 Å of the chosen O, and were followed wherever they relaxed to. No dispersion correction was added, which would lower a molecule's energy in the film. Its turning and rattling are treated as harmonic vibrations, which is crude in a wide void. A formation energy has the Fermi level at the same method's conduction edge, counts O from ½O₂ at rest, and has Kumagai and Oba's correction for a charge's images. A level (q/q′) is the Fermi level at which those charges' lowest forms tie. Unless they say otherwise, levels are counted from the same method's conduction edge in the perfect cell, with its atoms at rest, so a positive one is in the band. The valence edge is that cell's highest filled level, and a level under it means that the holes would rather be in the band. Two charges' forms may lie at different places, and what is calculated from both then includes the energy of that move. The edges are from a 2×2×2 mesh through Γ. Electrons that spread over more than a quarter of the atoms are the band's, and give no value. Atoms' charges and spins, lengths and harmonic wavenumbers are r²SCAN's, the last with all but the defect's own atoms held. A free energy adds the ideal gases, those atoms' modes and an O₂'s spin states, less the chosen O's three modes for each O of the film that those atoms include or replace, and no other change in the film's vibrations or edges. To see whether the glass itself had relaxed, each of r²SCAN's forms was undone and relaxed, which can miss a gain. A form one hop away wasn't, and may include one. It's the end of a hop that was recorded, and others may end lower. In, Ga and Zn count as bonded to O, F or N within 2.65, 2.35 and 2.5 Å, and to Cl within 0.35 more. Two anions are bonded within 2.1 Å, or 2.3 with Cl. A metal's count of O leaves out an added O₂. Its bond to O is broken or made if it passes that length by 0.15 Å on both sides. Coordinates are in Å from the middle of the defect's anions, or from the O that has most of a lone hole, as are a form's distances to the chosen site and to other forms. The film's change leaves out any atom that is added or taken out, with its bonds.", "film's_making": "The film is modelled by 8 cubic, periodic and stoichiometric cells of 168 atoms, with no surface and no hydrogen of their own. A learned potential cooled each from a melt, at 10 K/ps from 1,900 to 700 K, at no pressure. r²SCAN relaxed the cells to zero pressure, though a cube keeps a shear stress of about 1 GPa, and aged them: it put a vacancy (neutral, and +2) or a proton at each O, or a hydride beside each metal atom, relaxed, undid that and relaxed again, and kept any form that was over 0.04 eV lower with no O–O or metal–metal bond. A wider search can still find lower ones. A sputtered or ALD film isn't made so, and its structure may differ.", "known_errors": "At 30 sites of ten such defects in three compositions, r²SCAN's search was repeated with up to twice the starts and other random shakes. Of their 55 forms, 51 kept their energy within 0.05 eV. The other four differed by 0.3 to 0.5 eV (20 to 35% of r²SCAN's mean gap), two each way, so a search can miss a lower form. In cells four times as large, relaxed again in r²SCAN at the lower cutoff and with no new search, 55 formation energies moved by 0.13 eV, and 39 levels by 0.12 (root mean squares; both about 9% of that gap). Those of charged added O, of two holes and of two trapped electrons moved by up to 0.5. At the same structures, 16 r²SCAN levels differed in VASP by 0.04 eV, and 47 formation energies by 0.08 (root mean squares; 3 and 6% of that gap). From each method's conduction edge, 27 two-electron levels of added O, and of N, F or Cl in an O's place, lay on average 0.60 eV higher in r²SCAN than in the RPA with G₀W₀'s edge, and 0.42 higher in HSE06 (20 and 14% of G₀W₀'s gap). DD-PBE0's and HISS's differed from the RPA's by 2 and 4% of it (root mean squares).", "lab_check": "No energy or level of this defect in an amorphous film was compared with a measurement, so those and their trends with composition are unchecked. We found no sound measured energy of a peroxide of In, Ga or Zn. In crystals, the enthalpies of making Li₂O₂, SrO₂ and BaO₂ from their metals' oxides and O₂ were compared with measured ones, at 298 K and with r²SCAN's harmonic modes. HSE06's were too high by 0.29 eV for each added O (a root mean square; 49% of their size), which misses our bar of 0.2 eV, DD-PBE0's by 49%, HISS's by 41% and r²SCAN's by 27%. HSE06's changes between metals were off by 17% of the measured changes, within our bar of 50%. HSE06's gap of amorphous InGaZnO₄ is 21% under measured ones, and DD-PBE0's and HISS's are 8 to 9% over.", "cell": {"atoms": "In12 Ga36 Zn24 O96", "side_Å": 12.81, "film's_density_g/cm³": 5.48}, "site": "cell 2, site 167, an O that was chosen beside its cell's widest void", "cell's_gap_eV": {"r²SCAN": 1.63, "HSE06": 2.78, "DD-PBE0": 3.92, "HISS": 3.7, "HSE06, relaxed": 2.83}, "calculated_static_permittivity_in_the_correction": 11.3, "charges": [{"charge": "0", "starting_structures": "28, of which 2 shared their charge with a band, or had another spin on the molecule", "it_is": "a triplet O₂ molecule", "bonds": ["O–O at 1.209 Å"], "its_anions": [{"atom": "O", "its_metals_(and_how_many_O_each_has)": "none", "Bader_charge_e": -0.12, "spin": 0.86}, {"atom": "O", "its_metals_(and_how_many_O_each_has)": "none", "Bader_charge_e": -0.01, "spin": 0.96}], "from_the_chosen_site_Å": 2.59, "film's_change": {"furthest_move": "O by 0.16 Å"}, "atoms_within_3.5_Å_xyz": "O -0.23 0.51 0.22; O 0.23 -0.51 -0.21; O -0.40 -1.69 2.10; O 2.31 0.07 1.47; Zn 0.05 2.44 -1.40; O -2.68 -0.89 0.14; O 0.76 1.06 -2.57; O -1.94 1.27 -1.82; Ga -2.11 -1.00 1.91; Ga 2.11 1.90 1.26; Ga 2.24 0.09 -2.23; O 1.47 2.84 -0.14; O -1.07 -1.76 -2.47; Ga -3.15 0.72 -0.58; O 1.97 -1.71 -2.00; O -1.83 0.64 2.81; Ga -1.05 2.29 2.34; O 0.82 1.99 2.68; In 1.31 -0.77 3.09; Ga 0.43 -2.73 -2.09", "its_own_atoms'_wavenumbers_cm⁻¹": [1549, 196, 182, 179, 147, 119], "formation_energy_eV": {"r²SCAN": 0.45, "HSE06": 0.89, "DD-PBE0": 0.86, "HISS": 0.81, "HSE06, relaxed": 0.87}, "to_add_for_a_free_energy_eV": {"against": "0.2 bar of O₂", "100 °C": 0.64, "250 °C": 0.88}}, {"charge": "−1", "starting_structures": "14, of which 1 shared their charge with a band, or had another spin on the molecule", "it_is": "a superoxide ion", "bonds": ["O–O at 1.331 Å"], "its_anions": [{"atom": "O", "its_metals_(and_how_many_O_each_has)": "none", "Bader_charge_e": -0.28, "spin": 0.59}, {"atom": "O", "its_metals_(and_how_many_O_each_has)": "Ga at 2.05 Å (4 O), Zn at 2.13 Å (3 O)", "Bader_charge_e": -0.54, "spin": 0.32}], "from_the_chosen_site_Å": 2.92, "film's_change": {"furthest_move": "O by 0.86 Å", "move_over_0.5_Å": "2 O and 1 Zn", "bonds_broken": "1 In–O and 3 Zn–O", "bonds_made": "2 Ga–O and 1 Zn–O"}, "atoms_within_3.5_Å_xyz": "O 0.15 -0.65 0.02; O -0.15 0.65 -0.02; Ga -0.59 1.52 1.78; Zn 0.73 1.75 -1.61; Ga -1.36 -1.69 1.57; O -2.21 -1.65 -0.10; O -1.28 -0.08 2.55; Ga -2.78 -0.03 -0.72; O 1.21 0.30 -2.76; O 1.30 1.39 2.40; O 2.76 -0.59 1.20; Ga 2.63 1.25 1.04; O -2.02 0.23 -2.37; O 2.11 2.27 -0.37; O -2.81 1.34 0.53; O 0.22 -2.51 1.94; O -0.59 3.15 0.92", "its_own_atoms'_wavenumbers_cm⁻¹": [1153, 454, 265, 220, 206, 185], "highest_filled_Kohn–Sham_level,_where_it's_over_the_valence_edge_and_lies_at_the_defect,_from_the_conduction_edge_eV": {"r²SCAN": -1.08, "HSE06": -2.36, "DD-PBE0": -3.54, "HISS": -3.46, "HSE06, relaxed": -2.19}, "formation_energy_eV": {"r²SCAN": -0.08, "HSE06": 0.16, "DD-PBE0": -0.3, "HISS": -0.21, "HSE06, relaxed": 0.13}, "of_which_the_images'_correction_in_r²SCAN_eV": 0.08, "to_add_for_a_free_energy_eV": {"against": "0.2 bar of O₂", "100 °C": 0.71}}, {"charge": "−2", "starting_structures": "40", "it_is": "a peroxide ion", "bonds": ["O–O at 1.457 Å"], "its_anions": [{"atom": "O", "its_metals_(and_how_many_O_each_has)": "Ga at 1.97 Å (4 O), Zn at 1.99 Å (3 O)", "Bader_charge_e": -0.72}, {"atom": "O", "its_metals_(and_how_many_O_each_has)": "Ga at 1.90 Å (4 O), Ga at 2.20 Å (4 O)", "Bader_charge_e": -0.71}], "from_the_chosen_site_Å": 3.21, "film's_change": {"furthest_move": "O by 1.02 Å", "move_over_0.5_Å": "2 O, 1 Ga and 1 Zn", "bonds_broken": "1 In–O, 1 Ga–O and 3 Zn–O", "bonds_made": "2 In–O, 3 Ga–O and 2 Zn–O"}, "its_own_atoms'_wavenumbers_cm⁻¹": [939, 556, 506, 337, 309, 240], "highest_filled_Kohn–Sham_level,_where_it's_over_the_valence_edge_and_lies_at_the_defect,_from_the_conduction_edge_eV": {"r²SCAN": -0.98, "HSE06": -2.14, "DD-PBE0": -3.28, "HISS": -3.12, "HSE06, relaxed": -2.11}, "formation_energy_eV": {"r²SCAN": -0.59, "HSE06": -0.57, "DD-PBE0": -1.53, "HISS": -1.4, "HSE06, relaxed": -0.62}, "of_which_the_images'_correction_in_r²SCAN_eV": 0.4, "to_add_for_a_free_energy_eV": {"against": "0.2 bar of O₂", "100 °C": 0.79}}], "between_the_charges'_forms_in_r²SCAN_Å": {"0 and −1": 0.9, "0 and −2": 1.5, "−1 and −2": 0.5}, "levels_from_the_conduction_edge_eV": {"(0/−2)": {"r²SCAN": -0.52, "HSE06": -0.73, "DD-PBE0": -1.2, "HISS": -1.1, "HSE06, relaxed": -0.75}, "(0/−1)": {"r²SCAN": -0.53, "HSE06": -0.72, "DD-PBE0": -1.17, "HISS": -1.02, "HSE06, relaxed": -0.74}, "(−1/−2)": {"r²SCAN": -0.51, "HSE06": -0.73, "DD-PBE0": -1.22, "HISS": -1.19, "HSE06, relaxed": -0.75}}, "correlation_energy_U,_the_second_electron's_level_less_the_first's_eV": {"r²SCAN": 0.01, "HSE06": -0.01, "DD-PBE0": -0.06, "HISS": -0.18, "HSE06, relaxed": -0.01}, "stablest_of_these_charges_at_the_conduction_edge,_before_any_hop": {"r²SCAN": "−2", "HSE06": "−2", "DD-PBE0": "−2", "HISS": "−2", "HSE06, relaxed": "−2"}, "those_methods_agree_on_it": true, "note_on_the_runs": "A run of rough relaxations has up to four, with the time of all and the steps of the longest.", "run_times": ["rough r²SCAN relaxations of a search, in our DFT code, 8 runs (168 to 170 atoms): 31 to 3,735 s each on 8 vCPUs (AMD EPYC, Intel Xeon).", "rough r²SCAN relaxations of a search, in our DFT code, 28 runs (168 to 170 atoms): 65 to 2,056 s each on 4 vCPUs (AMD EPYC, Intel Xeon).", "relaxations with a learned potential, and not DFT, 2 runs (170 atoms): 3 to 4 s each on one shared H100.", "r²SCAN relaxation and single point, in our DFT code (170 atoms): 285 s on 16 vCPUs (AMD EPYC).", "single points in HSE06, DD-PBE0, HISS, with the search for lower states, in our DFT code, 3 runs (170 atoms): 61 to 146 s each on one H100.", "HSE06 relaxation and single point, in our DFT code, 4 runs (168 to 170 atoms): 20 to 58 s each on one H100.", "r²SCAN force constants by finite differences, in our DFT code, 4 runs (168 to 170 atoms): 218 to 2,419 s each on 8 vCPUs (AMD EPYC, Intel Xeon).", "r²SCAN relaxation and single point, in our DFT code, 3 runs (168 to 170 atoms): 171 to 985 s each on 8 vCPUs (AMD EPYC, Intel Xeon).", "the molecule O₂ in each method, in our DFT code (2 atoms): 68 s on one H200.", "single points in HSE06, DD-PBE0, HISS, with the search for lower states, in our DFT code (168 atoms): 41 s on one H200.", "single points in r²SCAN, HSE06, DD-PBE0, HISS, with the search for lower states, in our DFT code (168 atoms): 127 s on one H200.", "single points in HSE06, with the search for lower states, in our DFT code (168 atoms): 43 s on one H200."]}